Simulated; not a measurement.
{"property": "adsorption energy", "adsorbate": "O3", "adsorbate_name": "ozone", "adsorbate_formula": "O3", "surface": "bare Cu₂O(111)", "series": ["Adsorption of oxidants on bare Cu₂O(111), changing the oxidant", "Adsorption of O3 on bare oxides, changing the oxide"], "definition": "The energy of the slab with one adsorbate, less those of the relaxed clean slab and the free adsorbate, so that a negative one means binding. It has no zero-point, thermal or spin–orbit term.", "method": "Plane-wave PAW DFT, with a dipole correction and Gaussian smearing of 0.01 eV, extrapolated to none. r²SCAN+rVV10 relaxed the slabs at a cutoff of 570 eV with the Γ point. rev-vdW-DF2, RPBE-D3 and HSE06-D3 are self-consistent single points on those structures, at 510 eV. D3 is the dftd3 library's, with zero damping for RPBE and Becke–Johnson damping for HSE06. The free adsorbate is in a box, at Γ. The DFT code's cutoffs are the middle of a smooth edge, and its single points have its search for lower electronic states. Its runs with the adsorbate are spin-polarised, with a free moment. This state may have a partly filled band, so it and the clean slab also had single points with a Γ-centred 3×3 mesh. Those raise its energy in r²SCAN+rVV10 by 0.06 eV (2% of the first value), and give the values here. The structures were relaxed on the first mesh, from which the levels, moments and other properties come too. The lowest few structures were ranked again on the denser mesh, which gives the other relaxed structures' energies.", "slab": "The slab was cut from the bulk crystal, with 4 trilayers, of which the lowest 2 are held. Its back is bare and relaxed. Its cell has 32 O and 64 Cu, and one adsorbate on one side, which is 0.81 per nm².", "search": "The learned potential PET-MAD with D3 proposed poses from 80 starts and 24 further moves. DFT took a few steps in 10 trials, and went on to relax 3. The search was for the whole molecule, and didn't look for its reactions, whose products may lie much lower. Starts were put in contact, so a barrier may lie between the gas and a structure here.", "known_errors": "Against 25 measured energies of small molecules on bare MgO, TiO₂ and ZnO, r²SCAN+rVV10 passed our check. It missed them by 0.12 eV on average (20% of their mean), always binding too strongly, and changes between like cases by 0.08 eV (23%). The other methods' errors in the energies were 9% in rev-vdW-DF2, 17% in RPBE-D3, 24% in HSE06-D3 and 19% in ωB97M-V. In 76 adsorptions of molecules on silicon and, less often, its oxide and nitride, mostly weak ones, the mean differences from our values corrected to CCSD(T) were 8% (0.05 eV) for r²SCAN+rVV10, 10% for rev-vdW-DF2, 12% for ωB97M-V, 15% for RPBE-D3 and 17% for HSE06-D3. In 70 random cases, two searches that were at least as thorough as this one differed by over 0.05 eV in five (by up to 1.2 eV, or about 50%), and in a sixth only one of them found a minimum with the molecule whole. So a lower structure is missed in a few per cent or more. In 25 cases, 1.3 to 2 times the area moved the energy by 0.02 eV on average (1%), and 0.19 at most. In 27 cases on nine crystalline faces, a slab half as thick again moved it by 0.01 eV on average (1%) and 0.08 at most, but on rutile TiO₂(110) the thickness moved it by up to 0.3 eV (12%).", "notes": ["This is the stoichiometric face, whose singly bonded Cu have sunk sideways, 1.6 Å from their sites, and move easily. A face without them may be more stable, and wasn't tried.", "The energies here count from a higher, metastable form."], "doubts": ["Some of these results are doubtful; see the notes after them."], "adsorption_energy_eV": {"r²SCAN+rVV10": -2.6, "rev-vdW-DF2": -2.14, "RPBE-D3": -1.72, "HSE06-D3": null}, "why_null": {"HSE06-D3": "It was run only on the first mesh, which is too coarse for this state."}, "agreement": "The 3 functionals agree on the sign. They span 0.88 eV, or 34% of r²SCAN+rVV10's value.", "energy_from_the_free_adsorbate_on_the_first_mesh_which_is_too_coarse_eV": {"r²SCAN+rVV10": -2.66, "rev-vdW-DF2": -2.2, "RPBE-D3": -1.78, "HSE06-D3": -1.62}, "log10_of_the_desorption_rate_per_s": {"about": "Only an estimate, which takes the binding energy for the barrier. Its prefactor of 1e16 per second is assumed, and could be off by two or three powers of ten. Each 0.1 eV of error in the energy is about another, and r²SCAN+rVV10 mostly binds too strongly, so the true rate is probably higher, and may lie outside the range. A reaction may come first.", "150 °C": {"r²SCAN+rVV10": -15, "range_over_the_functionals": [-15, -4]}, "300 °C": {"r²SCAN+rVV10": -7, "range_over_the_functionals": [-7, 1]}}, "in_r²SCAN+rVV10": {"geometry": {"about": "A bond here is a distance within 0.4 Å of the sum of two covalent radii, or 0.3 Å with H.", "binding": "1 of its O is bonded to 1 Cu of the surface; 1 of its O is bonded to 2 Cu of the surface.", "bonds_to_the_surface": {"adsorbate O (which had bonds to 1 O) to surface Cu (which had bonds to 1 O)": {"ang": [1.83], "bond_index_ICOBI": [0.38]}, "adsorbate O (which had bonds to 1 O) to surface Cu (which had bonds to 2 O)": {"ang": [2.06, 2.24], "bond_index_ICOBI": [0.15, 0.1]}}, "height_of_its_lowest_O_over_the_outermost_O_ang": 0.85, "its_most_changed_bonds_free_and_adsorbed_ang": {"O–O": [[1.257, 1.385], [1.257, 1.347]]}, "largest_move_in_the_slab_but_for_H_ang": {"Cu": 1.25}, "shortest_distance_to_its_periodic_images_ang": 9.9}, "parts_of_the_energy_on_the_first_mesh_eV": {"straining_the_slab": 0.39, "straining_the_adsorbate": 0.56, "joining_the_two_in_those_shapes": -3.61}, "rVV10's_term_within_the_whole_eV": -0.2, "bader_charges_e": {"net_on_the_adsorbate's_atoms": -0.85, "at_its_closest_bonds_before_and_after": {"surface Cu (which had bonds to 1 O)": [0.32, 0.63], "adsorbate O (which had bonds to 1 O)": [-0.12, -0.44], "surface Cu (which had bonds to 2 O)": [0.63, 0.79]}}, "dipole_of_the_free_adsorbate_debye": 0.65, "shift_of_the_vacuum_level_on_adsorption_eV": 0.41, "moments_muB": {"free_adsorbate": 0.0, "clean_slab": 0.0, "slab_with_the_adsorbate": 0.0, "of_which_on_the_adsorbate_by_hirshfeld": -0.63, "largest_on_an_atom_of_the_slab": {"Cu": 0.05}}, "vibrations": {"about": "Harmonic and unscaled. The slab is fixed but for atoms bonded to the adsorbate (unless 6.5 or more times as heavy as their partner), so some modes are partly the slab's. The zero-point change is with all of it fixed. The adsorbed list has only modes with over 12% of their kinetic energy on the adsorbate. Modes against the surface are rough, and those under 100 cm⁻¹ aren't listed.", "free_per_cm": [1244, 1152, 749], "adsorbed_per_cm": [945, 754, 674, 469, 378, 224, 202, 177, 156, 142, 139], "change_of_zero_point_energy_on_adsorption_eV": 0.03}, "other_relaxed_structures": [{"binding": "2 of its O are each bonded to 2 Cu of the surface.", "closest_bonds": ["adsorbate O (which had bonds to 1 O) to surface Cu (which had bonds to 1 O), 1.86 Å", "adsorbate O (which had bonds to 1 O) to surface Cu (which had bonds to 2 O), 2.04 Å"], "energy_from_the_same_zero_eV": -2.56}], "structure": {"about": "In Å, from the slab's nearest atom, with z along the outward normal.", "cell_ang": [[11.965, 0.0, 0.0], [-5.982, 10.362, 0.0], [0.0, 0.0, 26.0]], "adsorbate": ["O -2.07 0.42 1.51", "O -1.15 0.01 2.41", "O 0.03 -0.38 1.79"], "nearest_atoms_of_the_slab": ["Cu 0.00 0.00 0.00", "Cu -2.00 2.14 0.38", "Cu -3.57 -0.55 0.16", "O -3.47 1.25 -0.40", "Cu 1.38 -2.28 -0.12", "O -0.57 3.08 0.99", "O -3.47 -2.27 0.74", "Cu 2.74 0.20 -0.11", "O 2.90 -1.50 0.45", "Cu -1.88 -2.70 0.01", "Cu 0.99 2.57 0.24", "O -0.17 -3.26 -0.35", "O -0.28 0.29 -1.80", "Cu -4.80 2.48 -0.09"]}}, "orbital_levels_from_the_vacuum_eV": {"about": "A thin slab's edges differ from a thick crystal's, and may be those of either face. An empty level within 1.2 eV of the vacuum is left out.", "r²SCAN+rVV10": {"clean_slab_over_the_whole_zone": {"highest_filled": -5.16, "lowest_empty": -4.29}, "free_adsorbate": {"highest_filled": -8.2, "lowest_empty": -6.0}, "with_the_adsorbate_on_the_mesh": {"highest_filled": -5.53, "lowest_empty": -5.44, "shares_of_those_on_the_adsorbate": [0.02, 0.06]}}, "HSE06": {"clean_slab_over_the_whole_zone": {"highest_filled": -5.8, "lowest_empty": -3.76}, "free_adsorbate": {"highest_filled": -9.38, "lowest_empty": -5.45}, "with_the_adsorbate_on_the_mesh": {"highest_filled": -6.04, "lowest_empty": -5.54, "shares_of_those_on_the_adsorbate": [0.02, 0.04]}}}, "notes_on_the_results": {"doubts": ["In HSE06, the slab with the adsorbate ended with another spin than that in which it was relaxed.", "With the adsorbate the slab has little or no gap in r²SCAN+rVV10, so the energy may depend more than usual on the cell, the mesh and the functional.", "An atom of the slab more than 5 Å from the adsorbate moved by 1.0 Å, so the value may depend on the size of the cell."]}, "runs_below": "They are those on the slab with its adsorbate, and any that ran out of memory. The references' had like inputs, and are left out with their warnings. The first steps were stopped after six on purpose, which the DFT code can call a failure.", "run_times": ["search for poses with the learned potential PET-MAD-S 1.6.0 and D3 (99 atoms): 494 s on 16 vCPUs (Intel Xeon).", "r²SCAN+rVV10 first steps from several poses in the DFT code, 3 runs (99 atoms): 123 to 323 s each on 8 vCPUs (AMD EPYC).", "r²SCAN+rVV10 relaxation, 4 runs (99 atoms): 83 to 189 s each on 8 vCPUs (AMD EPYC).", "r²SCAN+rVV10 forces at displaced structures, for vibrations, in the DFT code, 2 runs (99 atoms): 1,009 to 2,073 s each on 8 vCPUs (AMD EPYC).", "r²SCAN+rVV10 single point, 5 runs (99 atoms): 193 to 969 s each on 8 vCPUs (AMD EPYC, Intel Xeon).", "rev-vdW-DF2 and RPBE single points, 2 runs (99 atoms): 36 to 257 s each on 8 vCPUs (AMD EPYC).", "HSE06 single point (99 atoms): 16 s on one H200.", "r²SCAN+rVV10 single point (99 atoms): 499 s on 16 vCPUs (Intel Xeon).", "rev-vdW-DF2 single point (99 atoms): 65 s on 16 vCPUs (AMD EPYC).", "RPBE single point (99 atoms): 71 s on 16 vCPUs (AMD EPYC).", "r²SCAN+rVV10 single point (99 atoms): 416 s on 32 vCPUs (AMD EPYC).", "run in the DFT code that needed more memory: 2,339 s on 8 vCPUs (Intel Xeon).", "HSE06 single point (99 atoms): 3,590 s on 16 vCPUs (Intel Xeon).", "rev-vdW-DF2 single point (99 atoms): 205 s on 32 vCPUs (AMD EPYC).", "RPBE single point (99 atoms): 353 s on 32 vCPUs (Intel Xeon)."]}